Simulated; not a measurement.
{"material": "amorphous SiO₂/largely crystalline HfO₂ with an oxide layer of 75% Po and 25% Ra", "family": "dipole layers between amorphous silica and largely crystalline hafnia", "design": {"dopant": "Ra", "codopant": "Po", "share": 75}, "added_cations_1e14_per_cm2": {"Po": 5.44, "Ra": 1.81}, "method": "Learned potentials made this structure. NEP89 quenched the two films, and PET-MAD relaxed them, and then, with every mass set to 25 u, melted the middle of the stack at 5000 K, held it at 3200 K for 4.5 ps, cooled it to 1400 K in 9 ps and then to 100 K, and relaxed it. r²SCAN at 500 eV (PAW, Γ point, dipole correction) then relaxed it for up to 12 steps, towards 0.12 eV/Å. Atoms tagged 0 stayed where the potentials put them, and those tagged 2 moved as one body. The undoped stacks' and crystalline oxides' values were calculated beforehand in the DFT code, with the same PAW files. A threshold shift is the vacuum step of a blank, which is the same stack with a layer of HfO₂, less this stack's.", "check_against_measurements": "This method missed its check: for six elements, differences between mean shifts were 0.32 V off, where 0.25 was allowed and predicting no change gives 0.44. That supports a large change's direction, and not its size. The other quantities are unchecked. No measured shift was compared for Po. No measured shift was compared for Ra.", "limits": "There is no silicon channel, gate metal or fixed charge, and the layer was put at the interface by hand. The potentials have no explicit long-range electrostatics. PET-MAD's energies favour large dipoles more than r²SCAN's do, so it probably exaggerates differences between layers. The slab's free faces can set its gap. The melt's height is fixed by an assumed volume for each oxide, which the added thickness mostly repeats.", "note": "This is one small glass. Its step scatters from glass to glass by 0.6 to 1.2 V, depending on the layer, so only the mean of many is a prediction. A state's shares are as the DFT code divides it among the atoms, and another division would give other shares.", "zero_of_the_shifts": "The blank only adds HfO₂ to HfO₂, which should shift nothing, yet its vacuum step lies 0.26 ± 0.05 V from that of the stack with no layer, for an unknown cause. So the zero of these shifts is unsure by about that much, and those from the blank were mostly more negative than the measured ones.", "threshold_shift_of_all_cells_V": {"mean": -1.266, "standard_error": 0.074, "cells": 126, "mean_from_the_stack_with_no_layer": -0.997}, "r2SCAN": {"vacuum_step_hafnia_less_silica_eV": -0.186, "slab_gap_eV": 3.101, "highest_filled_state_shares": {"O": 0.92, "Si": 0.0, "Hf": 0.03, "Ra": 0.0, "Po": 0.04}, "lowest_empty_state_shares": {"O": 0.48, "Si": 0.0, "Hf": 0.04, "Ra": 0.03, "Po": 0.45}, "threshold_shift_V": -1.813, "largest_force_left_eV_per_angstrom": 0.185, "dopants": {"Po": {"effective_coordination_number": 3.39, "oxygen_bond_angstrom": 2.05, "share_of_its_oxygens_on_Si": 0.17, "share_of_its_oxygens_on_Hf": 0.44}, "Ra": {"effective_coordination_number": 7.24, "oxygen_bond_angstrom": 2.863, "share_of_its_oxygens_on_Si": 0.14, "share_of_its_oxygens_on_Hf": 0.5}}, "Si_O_Si_bridges": 46, "oxygens_on_one_Si": 4, "O_O_bonds": 0}, "HSE06_on_that_structure": {"vacuum_step_hafnia_less_silica_eV": -0.197, "slab_gap_eV": 4.008}, "structure_from_the_learned_potentials": {"cell_angstrom": [10.5, 10.5, 30.0], "elements": "O O O O Si O O Si O O O Si O O Si O O Si O O O O O O O O O O Si O Si O Si O O Si O Si O O O O Si O Si O O Si O O Si Si Si O O Si O O O O O Si Si O Si Si O Si Si Si O O O O O O O O O O O Hf Hf O Hf Hf O O O O O O O O O O O O O Hf O Hf O Hf O O O Hf O O O O Hf O O O O O Hf O Hf O Hf Hf Hf Hf Hf Hf Hf Hf O O O Hf Hf O O Hf O O O Hf O Hf Ra O O O O Po O Po Po O Ra Po Po O O O O Po O O O O", "tags": "1011110101001111001100110100100110001000100101010101011100000001010010011121111122212121112221212222221212111222111122121121111121221222222211121111111111111111111111", "positions_angstrom": [[1.108, 1.726, 10.274], [8.316, 8.392, 5.658], [3.825, 3.965, 11.939], [0.688, 10.467, 12.267], [1.061, 1.478, 11.893], [8.719, 4.465, 12.53], [6.318, 6.711, 5.48], [3.937, 2.379, 11.719], [1.421, 1.264, 5.734], [6.256, 0.415, 10.6], [6.534, 1.057, 6.158], [5.37, 5.598, 6.171], [5.235, 1.86, 12.564], [4.378, 5.363, 9.914], [8.849, 7.506, 11.098], [10.406, 2.505, 12.358], [9.181, 1.003, 5.8], [1.27, 0.757, 9.03], [10.14, 1.372, 18.486], [6.682, 10.318, 13.17], [0.269, 9.429, 5.934], [5.67, 9.144, 5.966], [7.749, 6.945, 12.176], [3.096, 7.495, 9.165], [2.613, 5.385, 7.774], [6.29, 4.825, 11.64], [7.86, 4.992, 8.336], [8.038, 2.604, 7.516], [4.723, 5.264, 11.497], [3.978, 0.631, 5.934], [2.709, 4.539, 6.39], [9.311, 6.26, 10.179], [2.642, 8.736, 10.102], [3.137, 3.019, 6.688], [5.168, 0.045, 8.232], [8.206, 8.943, 8.558], [1.446, 9.695, 9.545], [0.126, 0.5, 6.317], [1.202, 4.577, 5.798], [2.591, 0.856, 8.104], [2.575, 1.791, 12.429], [9.595, 8.329, 7.98], [6.825, 8.054, 6.241], [5.959, 6.288, 16.879], [2.78, 1.459, 6.603], [4.122, 1.798, 10.201], [8.992, 4.563, 5.996], [7.406, 5.405, 12.676], [10.44, 6.802, 6.006], [7.88, 1.998, 11.897], [10.389, 5.257, 6.479], [0.893, 8.863, 12.504], [3.793, 6.082, 8.615], [10.051, 8.12, 11.971], [9.29, 3.619, 10.146], [6.593, 1.014, 12.09], [3.939, 5.173, 5.502], [8.042, 10.459, 7.993], [7.034, 8.044, 7.87], [0.086, 0.824, 7.929], [4.993, 6.322, 7.572], [9.786, 8.22, 6.364], [7.77, 4.099, 6.986], [8.216, 8.693, 10.16], [9.235, 4.966, 9.205], [4.863, 0.38, 9.776], [6.305, 4.276, 6.328], [5.329, 0.082, 6.609], [9.046, 3.127, 11.692], [7.97, 1.132, 6.881], [10.423, 5.112, 8.113], [2.143, 8.307, 11.6], [4.531, 5.17, 18.952], [3.041, 7.115, 16.824], [5.694, 7.024, 24.466], [8.997, 10.091, 16.702], [1.957, 5.101, 18.545], [9.85, 7.007, 20.906], [4.629, 10.361, 20.572], [5.989, 7.802, 14.643], [8.457, 1.773, 22.704], [1.737, 8.77, 24.092], [4.323, 0.021, 22.993], [2.544, 8.767, 19.111], [9.57, 3.523, 22.993], [5.851, 5.255, 20.486], [5.735, 5.267, 22.51], [7.403, 1.519, 18.689], [5.663, 3.626, 15.906], [6.956, 3.671, 20.122], [8.136, 7.019, 24.519], [2.884, 0.02, 24.517], [3.208, 5.271, 22.705], [7.395, 8.905, 18.782], [0.443, 7.022, 24.464], [1.867, 3.584, 20.621], [5.694, 3.52, 24.468], [0.486, 8.769, 22.508], [2.885, 3.52, 24.52], [1.736, 5.27, 24.092], [8.136, 0.02, 24.517], [6.989, 8.769, 24.094], [2.158, 1.929, 18.697], [1.737, 1.768, 24.093], [1.826, 6.826, 20.427], [0.485, 5.271, 22.506], [9.825, 0.212, 20.849], [0.978, 8.774, 20.438], [4.562, 7.071, 20.873], [3.207, 1.772, 22.704], [8.459, 8.77, 22.704], [8.456, 5.272, 22.702], [8.817, 7.219, 19.119], [4.547, 3.488, 20.932], [0.561, 7.937, 16.534], [9.734, 5.49, 18.797], [8.135, 3.522, 24.52], [5.735, 1.762, 22.511], [3.315, 6.908, 19.006], [0.484, 1.762, 22.508], [3.35, 3.487, 19.285], [7.136, 6.796, 20.185], [6.987, 1.769, 24.095], [5.964, 8.777, 20.409], [2.32, 8.729, 15.824], [0.686, 1.839, 20.308], [8.631, 0.038, 19.2], [0.488, 5.178, 20.371], [4.322, 3.522, 22.997], [3.29, 0.191, 18.845], [2.885, 7.02, 24.518], [5.735, 8.768, 22.51], [1.87, 0.155, 20.49], [9.573, 0.021, 22.991], [6.988, 5.27, 24.095], [3.207, 8.77, 22.703], [0.444, 3.522, 24.462], [4.322, 7.022, 22.994], [5.695, 0.022, 24.466], [0.444, 0.021, 24.464], [9.872, 3.465, 20.842], [6.12, 1.766, 20.263], [1.126, 1.132, 15.305], [9.573, 7.021, 22.991], [7.688, 3.982, 17.578], [7.169, 10.481, 20.705], [2.932, 4.113, 16.064], [2.507, 10.237, 16.988], [6.993, 5.32, 14.217], [10.077, 1.622, 16.355], [8.488, 7.189, 17.022], [6.104, 8.603, 17.008], [1.371, 5.212, 16.569], [5.021, 10.292, 17.33], [3.912, 1.626, 15.436], [9.348, 8.381, 15.651], [5.144, 5.451, 15.257], [4.45, 6.514, 12.457], [3.964, 9.665, 10.374], [5.029, 8.066, 18.678], [10.453, 3.692, 16.598], [5.135, 8.629, 13.079], [1.064, 8.575, 14.078], [3.741, 9.327, 14.423], [10.024, 8.843, 19.065], [4.647, 1.931, 18.869]]}, "structure_after_r2SCAN": {"cell_angstrom": [10.5, 10.5, 30.0], "elements": "O O O O Si O O Si O O O Si O O Si O O Si O O O O O O O O O O Si O Si O Si O O Si O Si O O O O Si O Si O O Si O O Si Si Si O O Si O O O O O Si Si O Si Si O Si Si Si O O O O O O O O O O O Hf Hf O Hf Hf O O O O O O O O O O O O O Hf O Hf O Hf O O O Hf O O O O Hf O O O O O Hf O Hf O Hf Hf Hf Hf Hf Hf Hf Hf O O O Hf Hf O O Hf O O O Hf O Hf Ra O O O O Po O Po Po O Ra Po Po O O O O Po O O O O", "tags": "1011110101001111001100110100100110001000100101010101011100000001010010011121111122212121112221212222221212111222111122121121111121221222222211121111111111111111111111", "positions_angstrom": [[1.134, 1.73, 10.266], [8.316, 8.392, 5.658], [3.878, 3.979, 11.935], [0.745, 10.443, 12.2], [1.104, 1.468, 11.888], [8.772, 4.474, 12.489], [6.318, 6.711, 5.48], [3.975, 2.395, 11.701], [1.421, 1.264, 5.734], [6.271, 0.422, 10.568], [6.534, 1.057, 6.158], [5.37, 5.598, 6.171], [5.281, 1.872, 12.522], [4.366, 5.326, 9.883], [8.853, 7.506, 11.081], [10.442, 2.492, 12.347], [9.181, 1.003, 5.8], [1.27, 0.757, 9.03], [10.45, 1.055, 18.221], [6.762, 10.344, 13.112], [0.269, 9.429, 5.934], [5.67, 9.144, 5.966], [7.76, 6.93, 12.148], [3.139, 7.518, 9.122], [2.613, 5.385, 7.774], [6.35, 4.812, 11.516], [7.86, 4.992, 8.336], [8.038, 2.604, 7.516], [4.778, 5.257, 11.446], [3.978, 0.631, 5.934], [2.709, 4.539, 6.39], [9.316, 6.268, 10.158], [2.656, 8.743, 10.061], [3.137, 3.019, 6.688], [5.168, 0.045, 8.232], [8.206, 8.943, 8.558], [1.447, 9.686, 9.505], [0.126, 0.5, 6.317], [1.202, 4.577, 5.798], [2.591, 0.856, 8.104], [2.619, 1.796, 12.398], [9.595, 8.329, 7.98], [6.825, 8.054, 6.241], [6.064, 6.139, 16.685], [2.78, 1.459, 6.603], [4.146, 1.831, 10.173], [8.992, 4.563, 5.996], [7.423, 5.373, 12.615], [10.44, 6.802, 6.006], [7.915, 2.02, 11.846], [10.389, 5.257, 6.479], [0.931, 8.839, 12.435], [3.793, 6.082, 8.615], [10.053, 8.131, 11.937], [9.332, 3.616, 10.122], [6.638, 1.031, 12.049], [3.939, 5.173, 5.502], [8.042, 10.459, 7.993], [7.034, 8.044, 7.87], [0.086, 0.824, 7.929], [4.993, 6.322, 7.572], [9.786, 8.22, 6.364], [7.77, 4.099, 6.986], [8.202, 8.692, 10.155], [9.235, 4.966, 9.205], [4.866, 0.402, 9.768], [6.305, 4.276, 6.328], [5.329, 0.082, 6.609], [9.097, 3.126, 11.668], [7.97, 1.132, 6.881], [10.423, 5.112, 8.113], [2.139, 8.245, 11.513], [4.838, 4.9, 18.724], [3.29, 6.909, 16.615], [6.039, 6.753, 24.224], [9.194, 9.753, 16.374], [2.278, 4.806, 18.355], [10.168, 6.723, 20.646], [4.954, 10.087, 20.317], [6.221, 7.862, 14.531], [8.801, 1.501, 22.461], [2.081, 8.498, 23.85], [4.668, -0.25, 22.751], [2.837, 8.504, 18.89], [9.915, 3.252, 22.75], [6.178, 4.976, 20.246], [6.08, 4.996, 22.268], [7.702, 1.229, 18.398], [5.696, 3.456, 15.778], [7.281, 3.414, 19.811], [8.481, 6.748, 24.276], [3.229, -0.251, 24.274], [3.552, 5.0, 22.462], [7.733, 8.628, 18.589], [0.788, 6.751, 24.222], [2.214, 3.306, 20.431], [6.039, 3.249, 24.225], [0.831, 8.498, 22.265], [3.229, 3.249, 24.278], [2.081, 4.999, 23.85], [8.48, -0.251, 24.274], [7.333, 8.498, 23.851], [2.446, 1.7, 18.456], [2.081, 1.497, 23.85], [2.161, 6.571, 20.208], [0.829, 5.0, 22.264], [10.166, -0.068, 20.606], [1.282, 8.522, 20.197], [4.903, 6.792, 20.636], [3.552, 1.5, 22.461], [8.803, 8.498, 22.461], [8.801, 5.0, 22.46], [9.15, 6.948, 18.859], [4.907, 3.202, 20.688], [0.766, 7.624, 16.315], [10.174, 5.262, 18.474], [8.48, 3.251, 24.278], [6.079, 1.491, 22.268], [3.652, 6.664, 18.8], [0.829, 1.49, 22.266], [3.671, 3.215, 19.079], [7.466, 6.474, 19.883], [7.332, 1.497, 23.852], [6.292, 8.528, 20.186], [2.506, 8.513, 15.672], [1.001, 1.58, 20.069], [8.922, -0.234, 18.986], [0.842, 4.912, 20.139], [4.666, 3.25, 22.754], [3.566, -0.069, 18.615], [3.229, 6.749, 24.275], [6.08, 8.497, 22.268], [2.195, -0.095, 20.25], [9.918, -0.25, 22.749], [7.332, 4.999, 23.852], [3.552, 8.499, 22.461], [0.789, 3.251, 24.22], [4.667, 6.751, 22.751], [6.039, -0.25, 24.224], [0.788, -0.25, 24.222], [10.216, 3.206, 20.578], [6.443, 1.525, 19.988], [1.231, 0.876, 15.042], [9.918, 6.75, 22.749], [7.916, 3.834, 17.24], [7.495, 10.252, 20.486], [3.012, 4.035, 15.744], [2.597, 10.015, 16.825], [6.957, 5.244, 14.12], [10.236, 1.329, 16.151], [8.726, 6.824, 16.778], [6.355, 8.368, 16.794], [1.444, 4.99, 16.49], [5.145, 9.969, 16.955], [3.964, 1.431, 15.298], [9.561, 8.028, 15.408], [5.105, 5.23, 15.193], [4.543, 6.537, 12.364], [3.951, 9.7, 10.366], [5.314, 7.887, 18.49], [10.647, 3.395, 16.332], [5.329, 8.59, 12.972], [1.129, 8.494, 13.979], [3.817, 9.159, 14.161], [10.342, 8.575, 18.804], [4.937, 1.646, 18.619]]}, "run_times": ["melt and quench of 2 cells with the learned potential PET-MAD, 64 runs (166 atoms): 2,063 to 6,003 s each on 4 vCPUs (AMD EPYC, Intel Xeon).", "r²SCAN relaxation, 128 runs (166 atoms): 557 to 3,109 s each on 16 vCPUs (AMD EPYC, Intel Xeon).", "HSE06 single point, 4 runs (166 atoms): 847 to 1,569 s each on 16 vCPUs (AMD EPYC, Intel Xeon)."]}